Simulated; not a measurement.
{"formula": "Tl3POS3", "space_group": "P6_3", "property": "spin–orbit splittings at the band edges", "method": {"name": "r²SCAN with spin–orbit coupling", "program": "dft", "known_error": "In our tests on 11 semiconductors with no atom heavier than tellurium, r²SCAN's split-off energies were typically 5% under the measured ones (in Carrier and Wei, arXiv:cond-mat/0403409), while its gaps are usually too narrow, and its spin splittings have had only one test against measurement (Sakano et al., arXiv:1205.3005)."}, "notes": ["The bands, and so the gap, were made self-consistent with spin–orbit coupling, with no atom moved.", "Coordinates of k are in the reciprocal axes of the conventional cell.", "The remaining notes are on the crystal's structure and ground state.", "The gap in r²SCAN+rVV10 is typically 20 to 30% too narrow, by our tests.", "With spin–orbit coupling a gap in r²SCAN+rVV10 is usually too narrow, so it needn't be nearer the real one than the gap without."], "values": {"r²SCAN_gap_without_the_coupling_eV": 2.08, "r²SCAN_gap_with_the_coupling_eV": 1.96, "valence_top_at": "near k = (0.5, 0, 0.46)", "conduction_bottom_at": "near k = (0, 0, 0.08)", "valence_spin_splitting_meV": 4, "conduction_spin_splitting_meV": 20, "conduction_spin_splitting_coefficient_α_eV_Å": 0.24}, "structure": {"cell": {"a": 8.904, "c": 6.151}, "sites": [["Tl", "6c", 0.0808, 0.3461, 0], ["P", "2b", "1/3", "2/3", 0.3838], ["O", "2b", "1/3", "2/3", 0.134], ["S", "6c", 0.1109, 0.4553, 0.4956]], "relaxed_in": "r²SCAN+rVV10", "starting_structure": "a calculated one, made by putting other elements into a structure from the Materials Project or the Crystallography Open Database and relaxing it with the learned potential PET-OMat"}, "ground_state": {"method": "r²SCAN+rVV10", "program": "dft", "energy_above_hull_meV_per_atom": 38, "magnetic_order": "none"}, "notes_on_the_results": {"notes": ["Without the coupling, neither edge is a threefold level that lies clear of the other bands, so no split-off energy is given.", "Spins at the valence edge: the band's two branches lie 3.9 meV apart. The edge lies 0.043 Å⁻¹ from L, where time reversal makes them meet, and 1.6 meV higher than the band there. At L the level is fourfold, or nearly, so no one linear coefficient describes it. In the directions that were tried, a step of 0.004 Å⁻¹ parts the two levels nearest the gap as an α of up to 0.10 eV Å would, which doesn't count.", "Spins at the conduction edge: the band's two branches lie 20 meV apart. The edge lies 0.085 Å⁻¹ from Γ, where time reversal makes them meet, and 3.8 meV lower than the band there. Near Γ they part by 2αk, with a linear coefficient α of 0.24 eV Å across [0 0 1] and 0.12 along it. The edge's offset is partly in a direction with less splitting, and parts the levels only as 0.042 Å⁻¹ would at the largest α. The spins mix Rashba's pattern with a radial one. Their component along any one axis makes up at most 44% of their squared length, with each direction of k weighted by its splitting squared. Rashba's pattern makes up 55% of the spins' squared length, with the same weights."]}, "run_times": {"this_property": ["r²SCAN single point, 2 runs (16 atoms): 17 s (36 k-points) and 31 s (150 k-points) on 4 vCPUs (Intel Xeon).", "r²SCAN single point with band energies, 2 runs (16 atoms, 36 k-points): 6 s (bands at 53 k-points) and 13 s (bands at 58 k-points) on 16 vCPUs (AMD EPYC).", "r²SCAN single point with band energies (16 atoms, 36 k-points, bands at 21 k-points): 33 s on 4 vCPUs (Intel Xeon).", "r²SCAN+SOC single point with band energies (16 atoms, 36 k-points, with a search for the band edges over many further k-points): 60 s on 16 vCPUs (Intel Xeon).", "Together these used 26 vCPU-minutes."]}}